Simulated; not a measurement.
{"formula": "Ta2PtSe4S2", "space_group": "C2/m", "property": "Bader charges", "method": {"name": "r²SCAN+rVV10, with Bader's analysis of the density", "program": "our DFT code", "known_error": "In our tests on over 100 crystals, our DFT code's and VASP's mean charges of an element differed by 0.01 e in the median, and by about 0.3 e at most, in perchlorates, where our DFT code's match a calculation with all the electrons."}, "notes": ["A Bader charge is not an oxidation state: in a salt it's usually smaller, and in an alloy it also counts how the atoms share the space.", "Our own script averages the atoms' charges, and gives any maximum of the density on a bond between two like atoms of a non-metal or metalloid to those atoms.", "Electrons between the atoms, as in an electride, count as an atom's unless the density has a maximum there.", "The values leave out spin–orbit coupling."], "values": {"mean_charges_e": {"Pt": -0.05, "Ta": 1.95, "Se": -0.52, "S": -0.88}, "mean_basin_volumes_Å3": {"Pt": 20.5, "Ta": 12.4, "Se": 25.2, "S": 23.9}}, "structure": {"cell": {"a": 12.546, "b": 3.358, "c": 10.329, "beta": 117.07}, "sites": [["Pt", "2a", 0, 0, 0], ["Ta", "4i", 0.3157, 0, 0.7015], ["Se", "4i", 0.0085, 0, 0.2424], ["Se", "4i", 0.2191, 0, 0.1284], ["S", "4i", 0.3314, 0, 0.4589]], "relaxed_in": "r²SCAN+rVV10", "starting_structure": "a calculated one from the Open Quantum Materials Database"}, "ground_state": {"method": "r²SCAN+rVV10", "program": "our DFT code", "energy_above_hull_meV_per_atom": 14, "magnetic_order": "none"}, "run_times": {"this_property": ["Our DFT code, r²SCAN+rVV10 single point with Bader charges (9 atoms, 432 k-points): 20 s on 16 vCPUs (AMD EPYC)."]}}